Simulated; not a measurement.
{"formula": "InBr3", "space_group": "C2/m", "property": "infrared spectrum", "method": {"name": "r²SCAN+rVV10, from the harmonic vibrations at Γ and the Born charges, with the response to a field in r²SCAN", "program": "dft", "known_error": "In our tests of r²SCAN on 200 measured infrared and Raman lines of 41 crystals, half of the frequencies were within 1.6% and nine in ten within 7%, soft ones worst, but no intensity was compared with a measurement."}, "notes": ["By symmetry, the optical modes are 6Ag + 6Bg, seen in Raman spectra alone; and 4Au + 5Bu, seen in infrared spectra alone.", "Only a few kinds of bond are examined in naming a mode's motion, so it may also stretch others.", "The lines are at their harmonic, transverse frequencies. Stability away from Γ wasn't calculated. Intensities are areas, averaged over directions and for a mole of the formula as it's written. A relative one has the largest as 100, and is null where symmetry forbids the line. Brackets give the direction of the field that is absorbed. Only the main shares of the kinetic energy are given.", "The remaining notes are on the crystal's structure and ground state.", "The gap of a halide in r²SCAN+rVV10 is typically 25 to 35% too narrow, by our tests."], "caution": "Some of these results are doubtful; see the notes after them.", "values": {"infrared_active_lines": 9, "strongest_line_cm-1": 162, "its_intensity_km_per_mol": 124, "total_intensity_km_per_mol": 424, "highest_polar_longitudinal_frequency_cm-1": 225, "lines": [{"frequency_cm-1": 55, "symmetry": "Bg", "relative_intensity": null, "raman_active": true, "kinetic_energy": "Br 91%"}, {"frequency_cm-1": 58, "symmetry": "Ag", "relative_intensity": null, "raman_active": true, "kinetic_energy": "Br 100%"}, {"frequency_cm-1": 60, "symmetry": "Bg", "relative_intensity": null, "raman_active": true, "kinetic_energy": "In 63%, Br 37%"}, {"frequency_cm-1": 66, "symmetry": "Bu (⊥ b)", "relative_intensity": 1, "raman_active": false, "kinetic_energy": "Br 93%"}, {"frequency_cm-1": 79, "symmetry": "Bu (⊥ b)", "relative_intensity": 24, "raman_active": false, "kinetic_energy": "Br 79%, In 21%"}, {"frequency_cm-1": 81, "symmetry": "Au (∥ b)", "relative_intensity": 26, "raman_active": false, "kinetic_energy": "Br 78%, In 22%"}, {"frequency_cm-1": 84, "symmetry": "Ag", "relative_intensity": null, "raman_active": true, "kinetic_energy": "Br 100%"}, {"frequency_cm-1": 102, "symmetry": "Bg", "relative_intensity": null, "raman_active": true, "kinetic_energy": "Br 51%, In 49%"}, {"frequency_cm-1": 102, "symmetry": "Ag", "relative_intensity": null, "raman_active": true, "kinetic_energy": "In 53%, Br 47%"}, {"frequency_cm-1": 110, "symmetry": "Bg", "relative_intensity": null, "raman_active": true, "kinetic_energy": "Br 90%"}, {"frequency_cm-1": 113, "symmetry": "Ag", "relative_intensity": null, "raman_active": true, "kinetic_energy": "Br 95%"}, {"frequency_cm-1": 134, "symmetry": "Bu (⊥ b)", "relative_intensity": 18, "raman_active": false, "kinetic_energy": "Br 98%"}, {"frequency_cm-1": 134, "symmetry": "Au (∥ b)", "relative_intensity": 18, "raman_active": false, "kinetic_energy": "Br 98%"}, {"frequency_cm-1": 162, "symmetry": "Bu (⊥ b)", "relative_intensity": 100, "raman_active": false, "kinetic_energy": "Br 56%, In 44%", "motion": "stretches In–Br"}, {"frequency_cm-1": 162, "symmetry": "Au (∥ b)", "relative_intensity": 81, "raman_active": false, "kinetic_energy": "Br 64%, In 36%", "motion": "stretches In–Br"}, {"frequency_cm-1": 167, "symmetry": "Au (∥ b)", "relative_intensity": 17, "raman_active": false, "kinetic_energy": "Br 92%", "motion": "stretches In–Br"}, {"frequency_cm-1": 168, "symmetry": "Bg", "relative_intensity": null, "raman_active": true, "kinetic_energy": "Br 72%, In 28%", "motion": "stretches In–Br"}, {"frequency_cm-1": 168, "symmetry": "Ag", "relative_intensity": null, "raman_active": true, "kinetic_energy": "Br 100%"}, {"frequency_cm-1": 196, "symmetry": "Ag", "relative_intensity": null, "raman_active": true, "kinetic_energy": "Br 59%, In 41%", "motion": "stretches In–Br"}, {"frequency_cm-1": 197, "symmetry": "Bg", "relative_intensity": null, "raman_active": true, "kinetic_energy": "Br 60%, In 40%", "motion": "stretches In–Br"}, {"frequency_cm-1": 206, "symmetry": "Bu (⊥ b)", "relative_intensity": 57, "raman_active": false, "kinetic_energy": "In 61%, Br 39%", "motion": "stretches In–Br"}]}, "structure": {"cell": {"a": 6.729, "b": 11.648, "c": 6.683, "beta": 109.16}, "sites": [["In", "4g", 0, 0.1665, 0], ["Br", "4i", 0.2321, 0, 0.2477], ["Br", "8j", 0.2474, 0.173, 0.7556]], "relaxed_in": "r²SCAN+rVV10", "starting_structure": "a measured one from the Crystallography Open Database"}, "ground_state": {"method": "r²SCAN+rVV10", "program": "dft", "energy_above_hull_meV_per_atom": 0, "magnetic_order": "none"}, "notes_on_the_results": {"notes": ["The second strongest line, at 162 cm⁻¹, is 81% as strong as the strongest, so a small error could make them change places.", "The Born charges, as means over directions and each element's atoms, are 3.21 for In and −1.07 for Br. A line's dipole needn't follow from the mean Born charges, since their principal values run from 2.34 to 3.64 for In and from −1.72 to −0.50 for Br."]}, "run_times": {"this_property": ["r²SCAN+rVV10 finite-difference Γ-point phonons with their ground state (8 atoms, 36 k-points): 27 s on 16 vCPUs (Intel Xeon).", "r²SCAN DFPT permittivity and Born charges with their ground state (8 atoms, 36 k-points, further k-points of its own for the field's response): 9 s on 16 vCPUs (AMD EPYC).", "Together these used 9.6 vCPU-minutes."]}}